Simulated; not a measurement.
{"step": "CHNH* → CNH* + H*", "face": "Al₃Sc(111)", "about": "Part of a network of reactions for the thermal atomic layer deposition of Al3Sc on itself. The slab was cut from the crystal at rev-vdW-DF2's lattice (a = 4.094 Å), and is 7.3 Å thick, with its lowest 50% of atoms held and Al and Sc outermost. In rev-vdW-DF2 it had the lowest surface energy of 9 endings of 5 low-index faces that aren't polar, each in its smallest cell, at chemical potentials midway between those of the film's equilibria with its two neighbouring solids. In rev-vdW-DF2's tests of this slab with Cl, CO and an adatom, a finer k-mesh than the energies' moved an energy of adsorption by up to 0.03 eV (2.3%), a wider cell (where the site was the same) by 0.04 eV (2.8%), and more held layers by 0.11 eV (7.6%), where the percentages are of those energies' mean size.", "method": "Plane-wave PAW DFT in our DFT code. rev-vdW-DF2 made the structures and vibrations, from starts that learned potentials proposed, and r²SCAN+rVV10, optB88-vdW and RPBE are single points on those structures. optB88-vdW is close kin to rev-vdW-DF2, so their agreement shows little, and RPBE has no dispersion, so it binds large fragments too weakly. A star marks what is adsorbed. Each fragment is alone in its cell on a clean face, where a film that grows is crowded and rough. Energies are electronic, with no zero-point energy unless they say so. The slab is Al48Sc16, with its lowest 32 atoms held, in a cell of 1.16 nm² by 22.5 Å, with a dipole correction. Its k-mesh is 2×2 shifted for structures and 3×3 shifted for energies, which are extrapolated from a Gaussian smearing of 0.2 eV. Each energy had a search for lower electronic states. rev-vdW-DF2's also tested for a magnet, and the other methods have spin only where it found one. Wavenumbers are with the slab held still, so by the reduced mass the stretch of a bond to one of its atoms is too low, by up to about half where that atom is much the lighter. Reactants and products are each at their lowest found, and apart, from runs that aren't among those timed here. Atoms count as bonded within 1.22 times the sum of their covalent radii plus 0.1 Å, and hollows of different stacking aren't told apart.", "search": "The learned potential PET-MAD began 18 scans and 40 guesses with the bonds half made, and refined the lowest, which it also tried at 24 other places. Another learned potential climbed from 32 copies of the lowest tops. DFT tried 3 of the lowest paths, and a lower one may exist. Moves between sites and conformers are taken to be faster than the step. One calculator jumped between all these structures, which is the likely cause of any warning on its trajectory's energy.", "known_errors": ["Against 15 barriers of small molecules on Ru, Rh, Ir and NiAl, derived from measurements (three are those of functionals that match molecular beams, one of them RPBE), the mean absolute error was 0.41 eV (46% of the mean size) in rev-vdW-DF2, 0.50 (55%) in r²SCAN+rVV10, 0.35 (39%) in optB88-vdW and 0.16 (18%) in RPBE. On average rev-vdW-DF2 put the 7 from the gas 0.56 eV (77%) too low, the 5 splittings on the surface 0.29 eV (31%) too low and the 3 recombinations 0.28 eV (22%) too high. In rev-vdW-DF2, 29 differences between them of over 0.2 eV (0.87 on average) were 58% off, and 86% had the right sign. So rev-vdW-DF2 missed our pass mark (0.2 eV and 25%, with differences under 50% off and 85% right in sign). RPBE met it. Trends between faces are barely tested. No measured case had a halogen, a precursor or a large ligand, or was on Mo or a silicide.", "A random 162 steps were searched again on PET-MAD alone, about three times as hard and from another seed. In rev-vdW-DF2 its top was over 0.1 eV lower (about 14% of a typical barrier) in 24, and that much higher in 11. Only 10 of the lower ones were converged saddles that lead to the products, and those were at most 0.5 eV lower.", "As a test of the program alone, VASP made r²SCAN+rVV10 single points on the same structures for 1099 steps of smaller fragments without spin. Its barriers differed from our DFT code's by a mean 0.004 eV (0.6% of their mean size), and by at most 0.03."], "outcome": "The top is a saddle that was converged on DFT's forces, with a negative curvature along its mode. DFT relaxations from its two sides gave the structures before and after it. Those could stop at 0.05 eV/Å, so either may be a shelf and no true minimum.", "top_above_the_reactants_eV": {"rev-vdW-DF2": 1.61, "r²SCAN+rVV10": 1.71, "optB88-vdW": 1.61, "RPBE": 1.65, "range": "0.10 eV, 6% of their mean size (0.10 eV without RPBE)"}, "reaction_energy_eV": {"rev-vdW-DF2": 0.62, "r²SCAN+rVV10": 0.54, "optB88-vdW": 0.56, "RPBE": 0.83, "range": "0.29 eV, 45% of their mean size (0.08 eV without RPBE)", "signs": "agree"}, "rates": {"about": "By transition-state theory, at kT/h over the highest in free energy of the top and the two sides, with no tunnelling, diffusion or count of equivalent paths. Where two fragments meet, a constant is per site, and is to be multiplied by both coverages. The adsorbate's atoms vibrate harmonically on a rigid slab, with imaginary modes and those under 50 cm⁻¹ raised to that, which understates the entropy of what is loosely bound.", "°C": [200, 300, 400], "forward": {"rev-vdW-DF2_zero_point_change_to_the_top_eV": -0.19, "rev-vdW-DF2_prefactor_over_the_top_at_300_°C_per_s": "1.3e+13", "log10_rate_constant_per_s": {"rev-vdW-DF2": [-2.1, 0.6, 2.6], "r²SCAN+rVV10": [-3.2, -0.2, 1.8], "optB88-vdW": [-2.1, 0.6, 2.5], "RPBE": [-2.5, 0.3, 2.3], "range": [1.1, 0.8, 0.8], "range_without_RPBE": [1.1, 0.8, 0.8]}}, "backward": {"rev-vdW-DF2_zero_point_change_to_the_top_eV": -0.03, "rev-vdW-DF2_prefactor_over_the_top_at_300_°C_per_s": "1.3e+13", "log10_rate_constant_per_s": {"rev-vdW-DF2": [2.9, 4.7, 6.0], "r²SCAN+rVV10": [1.0, 3.1, 4.7], "optB88-vdW": [2.2, 4.1, 5.5], "RPBE": [4.7, 6.3, 7.3], "range": [3.7, 3.2, 2.6], "range_without_RPBE": [1.9, 1.6, 1.3]}}}, "in_rev-vdW-DF2": {"apart": {"CHNH*": "C to 1 Al and 1 Sc; N to 1 Al and 1 Sc", "CNH*": "C to 3 Al and 1 Sc; N to 2 Al and 1 Sc", "H*": "H to 2 Al and 1 Sc"}, "along_the_path": {"before": {"eV_against_the_top_on_the_structures_mesh": -1.6, "parting_C1–H2_Å": 1.1, "bonded": "C to 1 Al and 1 Sc; N to 1 Al and 1 Sc"}, "top": {"eV_against_the_top_on_the_structures_mesh": 0.0, "parting_C1–H2_Å": 1.76, "bonded": "C to 1 Al and 1 Sc; H to 1 Al and 1 Sc; N to 1 Al and 1 Sc"}, "after": {"eV_against_the_top_on_the_structures_mesh": -0.28, "parting_C1–H2_Å": 2.97, "bonded": "C to 1 Al and 1 Sc; H to 2 Al and 1 Sc; N to 1 Al and 1 Sc"}}, "at_the_top": {"bonds_to_the_slab_Å": {"C1–Al(s)": [1.98], "C1–Sc(s)": [2.36], "H2–Al(s)": [1.85], "H2–Sc(s)": [2.02], "N3–Al(s)": [1.98], "N3–Sc(s)": [2.37]}, "own_bonds_Å": {"C1–N3": 1.33, "N3–H4": 1.03}, "bader_charge_e": -2.01, "bader_charges_e": {"C1": -0.34, "H2": -0.54, "N3": -1.51, "H4": 0.38}, "work_function_eV": {"clean": 4.43, "with_it": 4.31}, "d_band_centre_of_the_bonded_atoms_when_clean_eV": 1.95, "largest_move_of_a_slab_atom_Å": 0.19, "wavenumbers_cm-1": "721i 215 257 355 393 407 683 822 1085 1152 1261 3290", "structure_Å": "C1 0.00 0.00 1.44; H2 -0.94 1.47 1.15; N3 1.33 0.10 1.50; H4 1.78 0.36 2.39; Sc(s) 0.61 1.65 -0.13; Al(s) -0.97 -0.90 -0.04; Al(s) -2.31 1.74 -0.06; Al(s) 2.24 -0.82 0.01"}}, "run_times": ["a search for a fragment's poses with the learned potential PET-MAD (68 atoms): 157 s on 16 vCPUs (AMD EPYC).", "a search for a step's saddles with the learned potential PET-MAD (68 atoms): 478 s on 16 vCPUs (AMD EPYC).", "rev-vdW-DF2 search for a saddle and its ends in our DFT code, with the learned potential PET-MAD choosing the steps (68 atoms): 865 s on 16 vCPUs (AMD EPYC).", "rev-vdW-DF2 relaxation of a slab in our DFT code (64 atoms): 17 s on 16 vCPUs (AMD EPYC).", "rev-vdW-DF2 single point on a slab in our DFT code, with a search for lower electronic states, 3 runs (64 to 68 atoms): 12 to 236 s each on 16 vCPUs (AMD EPYC, Intel Xeon).", "r²SCAN+rVV10 single point on a slab in our DFT code, with a search for lower electronic states, 2 runs (64 to 68 atoms): 69 to 97 s each on 16 vCPUs (AMD EPYC).", "optB88-vdW single point on a slab in our DFT code, with a search for lower electronic states, 2 runs (64 to 68 atoms): 29 to 45 s each on 16 vCPUs (AMD EPYC, Intel Xeon).", "RPBE single point on a slab in our DFT code, with a search for lower electronic states, 2 runs (64 to 68 atoms): 24 to 25 s each on 16 vCPUs (AMD EPYC).", "searches for saddles and their ends with a learned potential, and not DFT (68 atoms): 20 s on one shared H100.", "rev-vdW-DF2 force constants of an adsorbate by finite differences in our DFT code (68 atoms): 347 s on 16 vCPUs (AMD EPYC)."]}